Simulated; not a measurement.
{"formula": "ZrNiSn", "space_group": "F-43m", "property": "relaxed structure and ground state", "method": {"name": "r²SCAN+D3", "program": "dft", "in_general": "The crystal is relaxed with density functional theory in a plane-wave PAW code, using r²SCAN+D3, with spin. That is r²SCAN, a meta-GGA functional, with the D3(BJ) correction for dispersion forces. DFT starts from a learned potential's guess (PET-MAD or PET-OMat) where that lies near the starting structure, and from the starting structure too where the guess goes far. A few collinear magnetic orders are tried wherever a moment survives, and the relaxation keeps the starting symmetry unless such an order lowers it. All this is at 0 K, for perfectly ordered crystals, without zero-point energy, spin–orbit coupling or a Hubbard U. D3 adds an attraction between pairs of atoms, whose strength goes by their elements and their numbers of neighbours. It is used with Becke–Johnson damping and without its three-body term. D4 has one, but its pair terms differ too, since they depend on charges and have other fitted numbers. In the binding between layers, chains or molecules, that difference outweighed the triples in about half of 38 crystals that we compared. For some elements the pairs' strength can change abruptly with the number of neighbours, which put steps of up to 75 meV per atom in the energies of their measured crystals as we scaled the cells. Such steps turned up with Cr, Mn, Fe, Co, Ni, Ge, Mo, Tc, Ru, Pd, In, Sn, W, Re, Tl and Pb, though seldom with some of them."}, "notes": ["The dispersion term of r²SCAN+D3 can change abruptly with an atom's number of neighbours. As we scaled measured crystals' cells, this put steps of up to 15 meV per atom in the energies of some with Ni, and of up to 6 meV per atom in the energies of some with Sn. We didn't check this crystal or its elements' references for such a step. One could make its cell and energy wrong."], "values": {"volume_Å3_per_atom": 18.78, "density_g_per_cm3": 7.92, "formation_energy_eV_per_atom": -0.772, "band_gap_eV": 0.63, "least_direct_gap_eV": 1.16, "magnetic_order": "none"}, "structure": {"cell": {"a": 6.085}, "sites": [["Zr", "4a", 0, 0, 0], ["Ni", "4c", 0.25, 0.25, 0.25], ["Sn", "4b", 0.5, 0.5, 0.5]], "relaxed_in": "r²SCAN+D3", "starting_structure": "a calculated one from the Materials Project", "before_relaxation": {"space_group": "F-43m", "cell": {"a": 6.115}, "sites": [["Zr", "4a", 0, 0, 0], ["Ni", "4c", 0.25, 0.25, 0.25], ["Sn", "4b", 0.5, 0.5, 0.5]]}}, "notes_on_the_results": {"notes": ["Relaxed ZrNiSn: space group F-43m, 3 atoms in the primitive cell, 18.78 Å³ per atom, 7.92 g/cm³", "Neighbours: Zr has 4 Ni at 2.64 Å and 6 Sn at 3.04 Å. Ni has 4 Sn at 2.64 Å and 4 Zr at 2.64 Å. Sn has 4 Ni at 2.64 Å and 6 Zr at 3.04 Å.", "Formation energy: −0.772 eV per atom, from ω-Zr (space group P6/mmm; r²SCAN+D3 puts this form 16 meV per atom lower than hcp Zr), ferromagnetic fcc Ni (space group Fm-3m) and grey Sn (space group Fd-3m).", "Magnetism: no moments survive from a start with parallel spins.", "Band gap (r²SCAN+D3): 0.63 eV, indirect, from Γ to X. The least direct gap is 1.16 eV, at X."]}, "run_times": {"this_calculation": ["r²SCAN+D3 single point, 3 runs (3 atoms): from 6 s (864 k-points) to 10 s (6×6×6 k-mesh, spin-polarised) on 4 vCPUs, summing to 22 s.", "r²SCAN+D3 relaxation (3 atoms, 7×7×7 k-mesh, 4 steps): 10 s on 4 vCPUs (Intel Xeon).", "r²SCAN+D3 single point with band energies, 2 runs (3 atoms, 7×7×7 k-mesh): 4 s (bands at 6 k-points) and 8 s (bands at 84 k-points) on 4 vCPUs (AMD EPYC).", "s-dftd3, D3 dispersion energies at several volumes (3 atoms): 1 s on 4 vCPUs (Intel Xeon).", "Together these used 3.0 vCPU-minutes."]}}